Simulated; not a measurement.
{"formula": "YbAg", "space_group": "Pm-3m", "property": "plasma frequency and Fermi velocity", "method": {"name": "r²SCAN", "program": "The DFT code and BoltzTraP2 26.3.1", "known_error": "In our tests on 28 metals, its plasma frequencies missed the measured ones by 13% in the median and were mostly too high, most of all in the magnets Fe and FeSn, at 1.7 and 2.6 times the measured."}, "notes": ["BoltzTraP2 interpolated the bands from 168 irreducible k-points. The sums over the Fermi surface are at 300 K, without spin–orbit coupling. The plasma frequency is Drude's, unscreened. All electrons are taken to have one mean free path λ, which isn't calculated. Correlations that make electrons heavier are left out.", "The remaining notes are on the crystal's structure and ground state.", "r²SCAN binds trivalent Yb too weakly, by about 0.6 eV for each Yb atom beyond its usual error, and divalent YbCl₂ by 0.4, in our tests against measurement. It also puts Yb's filled 4f levels too high, which narrows the gap of a compound of divalent Yb or closes it."], "caution": "The crystal's structure or ground state is in some doubt; see the notes after the results.", "values": {"plasma_frequency_eV": 5.47, "rms_fermi_velocity_1e5_m_per_s": 5.35, "resistivity_times_mean_free_path_1e-16_ohm_m2": 9.32}, "structure": {"cell": {"a": 3.617}, "sites": [["Yb", "1a", 0, 0, 0], ["Ag", "1b", 0.5, 0.5, 0.5]], "relaxed_in": "r²SCAN", "starting_structure": "a measured one from the Crystallography Open Database"}, "ground_state": {"method": "r²SCAN", "program": "dft", "energy_above_hull_meV_per_atom": 0, "magnetic_order": "none"}, "notes_on_the_results": {"notes": ["On their own k-mesh, these sums have 0.95 states per eV and atom at the Fermi level.", "The remaining notes are on the crystal's structure and ground state.", "Spin–orbit coupling takes the ground state's density of states at the Fermi level from 1.02 to 1.82 per eV per atom. So large a change may come from a sharp peak, and is then unreliable."]}, "run_times": {"this_property": ["r²SCAN single point with band energies, 3 runs (2 atoms, 11×11×11 k-mesh): from 4 s (bands at 70 k-points) to 8 s (bands at 320 k-points) on 4 vCPUs (AMD EPYC), summing to 17 s.", "BoltzTraP2, band interpolation and Boltzmann transport, 2 runs (2 atoms, 9 bands): 23 s (70 irreducible k-points) and 23 s (168 irreducible k-points) on 4 vCPUs (AMD EPYC).", "Together these used 4.2 vCPU-minutes."]}}